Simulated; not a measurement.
{"fragment": "Hf(HCl)(NH)Cl2", "formula": "HfH2NCl3", "face": "HfN(100)", "about": "Part of a network of reactions for the thermal atomic layer deposition of HfN on itself. The slab was cut from the crystal at rev-vdW-DF2's lattice (a = 4.529 Å), and is 6.9 Å thick, with its lowest 50% of atoms held and Hf and N outermost. In rev-vdW-DF2 it had the lowest surface energy of 6 endings with the film's own formula, of 6 low-index faces that aren't polar, each in its smallest cell. In rev-vdW-DF2's tests of this slab with Cl, CO and an adatom, a finer k-mesh than the energies' moved an energy of adsorption by up to 0.02 eV (1.1%), a wider cell (where the site was the same) by 0.01 eV (0.6%), and more held layers by 0.07 eV (3.0%), where the percentages are of those energies' mean size. Its low work function can bring the program's warning of density in the vacuum, but 7.5 Å more vacuum moved the energies of NH₃, NH₂ and Br by at most 0.001 eV (0.1% of their binding). Vibrations are taken on a rigid slab, so by the reduced mass the stretch of a bond to one of its N, other than H's, can be a quarter or more too low.", "method": "Plane-wave PAW DFT. rev-vdW-DF2 made the structures and vibrations, from starts that learned potentials proposed, and r²SCAN+rVV10, optB88-vdW and RPBE are single points on those structures. optB88-vdW is close kin to rev-vdW-DF2, so their agreement shows little, and RPBE has no dispersion, so it binds large fragments too weakly. A star marks what is adsorbed. Each fragment is alone in its cell on a clean face, where a film that grows is crowded and rough. Energies are electronic, with no zero-point energy unless they say so. The slab is Hf40N40, with its lowest 40 atoms held, in a cell of 1.03 nm² by 25 Å, with a dipole correction. Its k-mesh is 2×2 shifted for structures and 3×3 for energies, which are extrapolated from a Gaussian smearing of 0.2 eV. Each energy had a search for lower electronic states. rev-vdW-DF2's also tested for a magnet, and the other methods have spin only where it found one. Free molecules and solids were relaxed in rev-vdW-DF2 too, in cells and meshes of their own, and each method has one cutoff for them and the slab. Atoms count as bonded within 1.22 times the sum of their covalent radii plus 0.1 Å, and hollows of different stacking aren't told apart. Wavenumbers are with the slab held still, so by the reduced mass the stretch of a bond to one of its atoms is too low, by up to about half where that atom is much the lighter.", "search": "The learned potential PET-MAD relaxed 112 starts, which were made by docking it at random sites. It then tried 96 changes to the lowest. Another learned potential relaxed 144 more starts. DFT relaxed 5 of the proposed structures.", "known_errors": ["Against 9 binding energies of H, O and small molecules on Ru, Rh and Ir, derived from measurements, the mean absolute error was 0.33 eV (29% of the mean size) in rev-vdW-DF2, 0.49 (43%) in r²SCAN+rVV10, 0.33 (29%) in optB88-vdW and 0.29 (25%) in RPBE. In rev-vdW-DF2, all of them were too strong. RPBE's error is mostly that of NH₃ and two alkanes, which it binds too weakly or not at all. In rev-vdW-DF2, 7 differences between them of over 0.2 eV (0.61 on average) were 25% off, and 100% had the right sign. So rev-vdW-DF2 missed our pass mark (0.2 eV and 25%, with differences under 50% off and 85% right in sign). Trends between faces are barely tested. No measured case had a halogen, a precursor or a large ligand, or was on Mo or a compound.", "In all 26 whole reactions that were checked against tabulated enthalpies (of metal halides, carbonyls and RuO₄), all four methods put the way from the gaseous precursor to the film too far uphill, by a mean 1.6 to 1.9 eV a molecule (47% to 57% of the mean size). Their spread doesn't show this error, and how it's shared among the steps is unknown.", "A random 75 early fragments were searched again, about three times as hard and from another seed. In rev-vdW-DF2 that found a state over 0.1 eV lower (3% of a mean formation energy) in 6 of them, by at most 0.8 eV. The larger ones among them had had about 50 to 65 starts on PET-MAD, where later ones have 112."], "first_starts_that_became_something_else_on_PET-MAD": {"Hf(NH)Cl3* + H*": 54, "Hf(NH2)Cl3*": 20, "Hf(NH)Cl2* + Cl* + H*": 10, "HfH(NH)Cl3*": 4, "others": 5}, "formation_energy_eV": {"reaction": "Hf(solid) + 3 HCl(g) + NH3(g) → Hf(HCl)(NH)Cl2* + 2 H2(g)", "rev-vdW-DF2": -6.32, "r²SCAN+rVV10": -6.97, "optB88-vdW": -6.71, "RPBE": -4.48, "range": "2.49 eV, 41% of their mean size (0.65 eV without RPBE)", "signs": "agree"}, "in_rev-vdW-DF2": {"bonded": "Hf to 4 Hf and 1 N; Cl to 1 Hf (×3); N to 1 Hf", "bonds_to_the_slab_Å": {"Hf1–N(s)": [2.11], "Hf1–Hf(s)": [3.03, 3.2, 3.26, 3.4], "Cl2–Hf(s)": [2.91], "Cl4–Hf(s)": [2.69], "Cl5–Hf(s)": [2.75], "N6–Hf(s)": [2.16]}, "own_bonds_Å": {"Hf1–Cl2": 2.91, "Cl2–H3": 1.37, "Hf1–Cl4": 2.48, "Hf1–Cl5": 2.56, "Hf1–N6": 1.94, "N6–H7": 1.02}, "bader_charge_e": -0.68, "bader_charges_e": {"Hf1": 1.92, "Cl2": -0.45, "H3": 0.35, "Cl4": -0.72, "Cl5": -0.7, "N6": -1.43, "H7": 0.35}, "work_function_eV": {"clean": 2.87, "with_it": 2.9}, "d_band_centre_of_the_bonded_atoms_when_clean_eV": 1.44, "largest_move_of_a_slab_atom_Å": 0.2, "wavenumbers_cm-1": "54 64 70 91 98 120 135 140 159 172 203 262 283 373 413 454 550 577 677 1927 3436", "poses_and_their_eV_above_it_on_the_structures_mesh": [["Hf to 4 Hf and 1 N; Cl to 1 Hf (×3); N to 1 Hf", 0.0], ["Hf to 4 Hf and 1 N; Cl to 1 Hf (×2); N to 1 Hf", 0.04], ["Hf to 4 Hf and 1 N; Cl to 1 Hf (×2); N to 1 Hf", 0.06]], "structure_Å": "Hf1 0.00 0.00 2.18; Cl2 2.38 -1.55 2.78; H3 1.26 -2.35 2.82; Cl4 1.39 2.00 2.63; Cl5 -0.73 -2.40 2.67; N6 -1.76 0.82 2.19; H7 -2.43 1.19 2.86; Hf(s) 1.22 1.96 -0.05; Hf(s) 2.24 -1.17 -0.10; Hf(s) -1.94 0.92 0.04; Hf(s) -0.87 -2.21 -0.06; N(s) 0.15 -0.11 0.07"}, "run_times": ["a search for a fragment's poses with the learned potential PET-MAD (87 atoms): 594 s on 16 vCPUs (AMD EPYC).", "relaxations with a learned potential, and not DFT (87 atoms): 25 s on one shared H100.", "rev-vdW-DF2 relaxation of a slab, 6 runs (80 to 87 atoms): 41 to 632 s each on 16 vCPUs (AMD EPYC, Intel Xeon).", "rev-vdW-DF2 single point on a slab, with a search for lower electronic states, 4 runs (80 to 87 atoms): 50 to 1,416 s each on 16 vCPUs (AMD EPYC, Intel Xeon).", "r²SCAN+rVV10 single point on a slab, with a search for lower electronic states, 2 runs (80 to 87 atoms): 185 to 317 s each on 16 vCPUs (AMD EPYC).", "optB88-vdW single point on a slab, with a search for lower electronic states, 2 runs (80 to 87 atoms): 68 to 209 s each on 16 vCPUs (AMD EPYC, Intel Xeon).", "RPBE single point on a slab, with a search for lower electronic states, 2 runs (80 to 87 atoms): 60 to 73 s each on 16 vCPUs (AMD EPYC).", "rev-vdW-DF2 force constants of an adsorbate by finite differences in the DFT code, 2 runs (87 atoms): 891 to 1,082 s each on 16 vCPUs (AMD EPYC, Intel Xeon)."]}